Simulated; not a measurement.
{"formula": "Rb2SeI2Cl4", "space_group": "I4/m", "property": "point defect", "of": {"defect": "interstitial I"}, "method": {"name": "r²SCAN+rVV10 supercell at one k-point, searched from several starting structures in PBEsol, corrected for its size, and set against HSE06's band edges", "program": "VASP 6.6.1, with our DFT code for the band edges and the permittivity, and pydefect 0.10.1 for the correction"}, "notes": ["Charges from +1 to −1 were calculated, in a supercell of 54 atoms whose images lie 12.6 Å apart. There, at one mean-value k-point, away from Γ, VASP relaxed eleven defect structures with PBEsol, and then, with r²SCAN+rVV10, the best at each charge that the defect held. A relaxation stops, often at its first step in the second functional, once it is predicted to gain under 4 meV more in the first or 8 meV in the second, and that gain is counted. One that runs out of steps may have up to 50 meV left. The size correction (after Kumagai and Oba) uses a static permittivity of 8.0 to 11.1 by axis.", "Only its likeliest places were calculated, so a lower one may have been missed. Only the nearest neighbours are listed, so longer bonds may be left out.", "The remaining notes are on the crystal's structure and ground state.", "The gap of a halide in r²SCAN+rVV10 is typically 25 to 35% too narrow, by our tests.", "With spin–orbit coupling a gap in r²SCAN+rVV10 is usually too narrow, so it needn't be nearer the real one than the gap without."], "caution": "Some of these results are doubtful; see the notes after them.", "values": {"stable_charges": null, "transition_levels": null, "formation_energy_with_fermi_level_at_valence_band_top_eV": null, "formation_energy_with_fermi_level_in_mid_gap_eV": null}, "structure": {"cell": {"a": 7.555, "c": 10.117}, "sites": [["Rb", "4d", 0, 0.5, 0.25], ["Se", "2a", 0, 0, 0], ["I", "4e", 0, 0, 0.2762], ["Cl", "8h", 0.2048, 0.2466, 0]], "relaxed_in": "r²SCAN+rVV10", "starting_structure": "a calculated one, made by putting other elements into a structure from the Materials Project or the Crystallography Open Database and relaxing it with the learned potential PET-OMat"}, "ground_state": {"method": "r²SCAN+rVV10", "program": "our DFT code", "energy_above_hull_meV_per_atom": 37, "magnetic_order": "none"}, "notes_on_the_results": {"notes": ["The band edges are HSE06's, by our DFT code, 2.0 eV apart. Aligned by the mean electrostatic potential, HSE06's valence-band top lies 0.18 eV below r²SCAN+rVV10's, and its conduction-band bottom 0.20 eV above r²SCAN+rVV10's, whose gap is 1.62 eV with the supercell's settings. These values leave out spin–orbit coupling, which narrows the ground state's gap by 0.18 eV. Unless it is said below, a deep level stays put while those edges move, so its depth changes by that edge's shift.", "The defect's levels aren't settled, since at a charge of 0 and −1 the whole cell rearranged. Started from the same rearrangement, the perfect supercell gains nothing that matters in PBEsol, so the rearrangement is the defect's own, and reaches too far for this cell.", "The study goes on without counting those runs of the defect, so none of the numbers below is settled. That leaves no calculated state at a charge of 0 and −1, though one there may be stable. It may lie far lower, so any formation energy below may be far too high, and any charge beyond those that were calculated is a guess. As the Fermi level rises through the gap, the defect's charge goes from +1 to 0. (+1/0) isn't settled: at a charge of 0, a state that holds its electron may be missing. It isn't known whether the defect can turn negative.", "At a charge of +1, it has 1 Cl at 2.66 Å and 1 I at 2.73 Å, and one I atom has moved 1.2 Å away from it.", "Formation energy, not settled: 1.35 eV with the Fermi level in mid-gap (0.35 eV at the valence-band top and 2.29 eV or less at the conduction-band bottom), with a chemical potential, counted from the element at 0 K, of 0.00 eV for I, in equilibrium with solid RbCl from the Materials Project, solid SeI₃ from OQMD and solid Rb₂SeCl₆ from the Materials Project. By these energies the crystal can't form from Cl₂ and I₂ at 1000 K and 1 bar (−1.20 eV for Cl and −1.06 eV for I), so, of the growths that its competing phases allow, the one that needs the least of those gases is taken, whether or not it is the best. These energies put the crystal 37 meV per atom above its competing phases of other formulas, so it is taken as level with them, which narrows the chemical potentials' range or fixes them.", "At a charge of +1, 0 and −1 at least one starting structure didn't settle, or rearranged the whole cell, and is left out. Not every starting structure settled in the search for a distortion that traps an electron at a charge of +1, so a lower state at a charge of 0 may have been missed.", "These further numbers aren't settled. States at a charge of 0 and −1 aren't counted, since the whole cell rearranged. If they are counted, then by r²SCAN+rVV10's own states, at +1, 0 and −1, (+1/−1) lies 0.39 eV below the conduction-band bottom, the metastable (+1/0) lies 0.36 eV below the conduction-band bottom and the uncounted state at a charge of 0 misses being stable by 0.03 eV."], "on_the_method": {"known_error": "This sort of defect wasn't checked systematically, but donors' levels deeper than 0.1 eV were 0.4 eV from measured ones on average, and anion vacancies' 0.6 eV; formation energies were 0.5 eV off for Schottky and Frenkel pairs, nearly all in halides, and a like calculation of neutral oxygen vacancies was 0.8 eV off."}}, "run_times": {"this_property": ["Our DFT code, r²SCAN single point, 2 runs (9 atoms): 6 s (3×3×3 k-mesh) and 9 s (5×5×5 k-mesh) on 4 vCPUs (Intel Xeon).", "Our DFT code, r²SCAN single point with band energies, 3 runs (9 atoms): from 11 s (3×3×3 k-mesh, bands at 46 k-points) to 15 s (4×4×4 k-mesh, bands at 4 k-points) on 4 vCPUs (Intel Xeon), summing to 37 s.", "Our DFT code, HSE06 single point with band energies (9 atoms, 3×3×3 k-mesh, bands at 4 k-points): 43 s on 16 vCPUs (Intel Xeon).", "Our DFT code, r²SCAN DFPT Γ-point phonons, permittivity and Born charges with their ground state (9 atoms, 4×4×4 k-mesh, 6×6×6 k-mesh for the density and further k-points of its own for the field's response): 74 s on 16 vCPUs (Intel Xeon).", "pydefect, finite-size charge corrections, 14 runs: 2 to 3 s each on 4 vCPUs (AMD EPYC), summing to 31 s.", "Its runs, timed or not, include those on the perfect crystal, and any on an element, but not those behind its hull of competing phases."]}}